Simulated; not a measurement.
{"formula": "Ag3Mg(AsO4)2", "space_group": "P1", "property": "magnetic ground state among collinear orders", "method": {"name": "r²SCAN", "program": "dft", "known_error": "On insulators without a U in our tests, it told rightly whether a magnet has a net moment or is an antiferromagnet in 124 of 135, missed measured ordered moments by 0.4 μB on average, and gave an order to 9 of 22 that really have none. Its competing phases and elements may have used any of our builds. Put on one zero, their energies agreed within 0.13 meV per atom in nine of ten, but about one magnetic run in fifty ended in another state."}, "notes": ["The moments are spins alone, and a site's is that within a sphere whose radius is about 0.4 of its atom's shortest bond.", "A label such as Ag1 counts that element's sites, in the structure's order."], "caution": "Some of these results are doubtful; see the notes after them.", "values": {"magnetic_order": "ferromagnetic", "kind_of_order_is_decided_in_this_method": false, "net_moment_μB_per_formula_unit": 1.0, "magnetisation_T": 0.056, "site_moments_μB": {"Ag1": 0.42, "Ag2": 0.06, "O1": 0.12, "O3": 0.12, "O5": 0.08, "O8": 0.07}, "list_of_orders": [{"order": "parallel spins", "energy_meV_per_magnetic_atom": 0}, {"order": "spins opposed in none of the Ag1–Ag1 pairs at 5.63 Å, all at 5.65 Å and none at 6.54 Å", "energy_meV_per_magnetic_atom": 0.4}, {"order": "spins opposed in all of the Ag1–Ag1 pairs at 5.63 Å, none at 5.65 Å and none at 6.54 Å", "energy_meV_per_magnetic_atom": 0.5}, {"order": "spins opposed in all of the Ag1–Ag1 pairs at 5.63 Å, all at 5.65 Å and none at 6.54 Å", "energy_meV_per_magnetic_atom": 1.3}]}, "structure": {"cell": {"a": 5.633, "b": 5.649, "c": 6.537, "alpha": 88.43, "beta": 86.71, "gamma": 90.24}, "sites": [["Ag", "1a", 0, 0, 0], ["Ag", "1a", 0.2817, 0.2473, 0.544], ["Ag", "1a", 0.5424, 0.745, 0.81], ["Mg", "1a", 0.4688, 0.728, 0.317], ["As", "1a", -0.0038, 0.7974, 0.505], ["As", "1a", 0.5211, 0.2515, 0.0442], ["O", "1a", 0.147, 0.93, 0.292], ["O", "1a", 0.2422, 0.6538, 0.5843], ["O", "1a", 0.3397, 0.1239, 0.8721], ["O", "1a", 0.364, 0.4156, 0.2152], ["O", "1a", 0.639, 1.0033, 0.1591], ["O", "1a", 0.7337, 0.4165, 0.9244], ["O", "1a", 0.7664, 0.6322, 0.4446], ["O", "1a", 0.9035, 1.0019, 0.6764]], "relaxed_in": "r²SCAN", "starting_structure": "a calculated one from the Materials Project"}, "ground_state": {"method": "r²SCAN", "program": "dft", "energy_above_hull_meV_per_atom": 112}, "notes_on_the_results": {"notes": ["By their coarse meshes of k-points, the list's energies can be several meV off.", "The crystal's relaxation moved far from the starting structure.", "Learned potentials relaxed some other structures of this formula and put them higher, and DFT didn't calculate them, so one may still be lower.", "The magnetic order is undecided, since the lowest states are too close to rank with confidence. One of them has opposed spins and no net moment, and the values are for another.", "This is the lowest state found from nine collinear starts. The list's distances and energies, per magnetic atom, are from rougher runs with fewer k-points, on the structure relaxed from parallel spins. With the full k-points, and relaxed only where that promised a gain, the best other state lies 0.4 meV per magnetic atom higher. The gap depends on the order: in r²SCAN and on the same k-points, another state, with opposed spins and no net moment, has a gap that is 0.08 eV wider. The list leaves out further states, from +2.3 up. The atoms that count as magnetic here are 1/3 of the Ag.", "Without a U, the gap in r²SCAN of a compound with moments on an open d shell can be several times too narrow."]}}